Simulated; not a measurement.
{"formula": "Ge2TeSe", "space_group": "R-3m", "property": "dielectric response", "method": {"name": "r²SCAN perturbation theory, at 0 K", "program": "dft", "known_error": "In our tests against measurements, in r²SCAN, electronic permittivities of main-group and closed-shell compounds were typically 4% too high (65 crystals)."}, "notes": ["The indices and the reflectance, at normal incidence, hold well below the gap and above the vibrations, and the polarisability is by Clausius and Mossotti's relation. A single permittivity is a mean over directions, and the single index and the reflectance follow from the mean electronic permittivity. The principal indices are listed lowest first, and the birefringence is their spread.", "Tensors have x along a and y in the plane of a and b, and a Born tensor is that of the atom at its site's listed position, with a row for each direction of the field.", "The listed frequencies are harmonic, at Γ and transverse, with each degenerate set given once, and a negative one is imaginary. Stability away from Γ wasn't calculated.", "The remaining notes are on the crystal's structure and ground state.", "The ground state's two gaps alone don't show whether spin–orbit coupling has inverted the bands.", "With spin–orbit coupling a gap in r²SCAN is usually too narrow, unless the bands are inverted, so it needn't be nearer the real one than the gap without."], "caution": "Some of these results are doubtful; see the notes after them.", "structure": {"cell": {"a": 4.108, "c": 20.02}, "sites": [["Ge", "6c", 0, 0, 0.2447], ["Te", "3a", 0, 0, 0], ["Se", "3b", 0, 0, 0.5]], "relaxed_in": "r²SCAN", "starting_structure": "a calculated one from the Materials Project"}, "values": {"static_permittivity": null, "electronic_permittivity": 60.4, "ionic_permittivity": null, "refractive_index": 7.77, "principal_refractive_indices": [7.673, 7.825, 7.825], "birefringence": 0.153, "reflectance_below_the_gap": 0.596, "electronic_polarisability_Å3_per_formula_unit": 22.2, "static_permittivity_tensor": null, "electronic_permittivity_tensor": [[61.2, 0, 0], [0, 61.2, 0], [0, 0, 58.9]], "born_charges_e": [{"site": "Ge", "mean": 8.63, "tensor": [[8.71, 0, 0], [0, 8.71, 0], [0, 0, 8.47]]}, {"site": "Te", "mean": -8.02, "tensor": [[-7.83, 0, 0], [0, -7.83, 0], [0, 0, -8.39]]}, {"site": "Se", "mean": -9.25, "tensor": [[-9.6, 0, 0], [0, -9.6, 0], [0, 0, -8.55]]}], "infrared_active_frequencies_cm-1": [-124, -115, 120, 134], "permittivity_that_each_adds": null, "other_optical_frequencies_cm-1": [96, 169], "highest_polar_longitudinal_frequency_cm-1": 136}, "ground_state": {"method": "r²SCAN", "program": "dft", "energy_above_hull_meV_per_atom": 97, "magnetic_order": "none"}, "notes_on_the_results": {"notes": ["The least direct gap is only 0.30 eV in r²SCAN, whose gaps are usually too narrow, so the electronic permittivity and the figures that follow from it may be too large. In our tests r²SCAN's ε∞ was 7% above measurement in GaAs, but 29% in Cu₂O, whose band edge has d states.", "The static permittivity is too unsure to count as a result. A vibration at Γ is imaginary, at 124i cm⁻¹, so in r²SCAN the crystal would distort, unless zero-point motion or heat holds it. The ions' response holds only at a minimum. Moving the atoms along the vibration at 124i cm⁻¹ would lower the space group to Cm or C2, or further, depending on how its components are combined. From the electrons and the real vibrations alone, the static permittivity would be 61.4 in the plane of a and b and 59.0 along c, with a mean of 60.6.", "The lowest optical vibration's kinetic energy is 57% Ge, 29% Se and 15% Te, and the highest one's 100% Ge.", "Spin–orbit coupling may invert the bands, and these values, which leave it out, could then be far off.", "With so narrow a gap the electronic permittivity can be far off.", "The structure's symmetry forbids piezoelectricity.", "The remaining notes are on the crystal's structure and ground state.", "In r²SCAN, a gap as narrow as this crystal's is often half the real one, or less."]}, "run_times": {"this_property": ["r²SCAN DFPT Γ-point phonons, permittivity and Born charges with their ground state (4 atoms, 500 k-points, 1,372-point k-mesh for the density and further k-points of its own for the field's response): 2.1 min on 16 vCPUs (AMD EPYC)."]}}